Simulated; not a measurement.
{"formula": "YbCdGe", "space_group": "P-62m", "property": "orbital make-up of the electronic states", "method": {"name": "r²SCAN, with Löwdin's projections of the states", "program": "our DFT code", "known_error": "In our tests on 61 crystals, our DFT code and VASP agreed within 0.05 eV on a centre and 1 point on a share nine times in ten, but another choice of orbitals often changes a share by 10 to 60% of itself, and typically moves a centre by 0.1 eV, or by 0.3 for an early metal's d and 0.7 for a metal's p."}, "notes": ["Our DFT code projects the states on free atoms' orbitals, made orthogonal by Löwdin's method, and our own script averages over energy, so counts and shares are approximate.", "A shell's centre is the mean energy of the middle 80% of its filled states, over all its element's atoms, and its marks are the means around their 10% and 90% points. Its count includes its share of the bonds, so a formally empty shell has one too.", "In our tests against measurement (in arXiv:1505.05245 and arXiv:2007.11150), r²SCAN put the d states of Zn and Cd 1.6 to 3.2 eV too high.", "Energies are from the Fermi level, and states are counted down to −12 eV, or −17 for Yb 5d, Cd 4d, Ge 4s and Ge 4p. A shell may have gaps between its marks, so its centre is a mean and needn't be a level. Weight in a distant band can pull a mark far out, and the centre too.", "Densities of states are of both spins, and are converged to about 5%, except beside narrow peaks and in dips. Those at the Fermi level are averaged over about 0.1 eV, so beside a steep edge they take in its tail.", "The rest of the states lies in shells that aren't named, such as most elements' outer s, or in no orbital, as between the atoms. Most metals' empty p shells aren't projected on, so their neighbours' counts and shares take in part of that weight.", "The d shell of Yb is wide enough to take in part of the neighbours' states, so its weight in the filled states and at the Fermi level can be too high.", "These states are calculated without spin–orbit coupling, which would split Yb 4f.", "The remaining notes are on the crystal's structure and ground state.", "r²SCAN binds trivalent Yb too weakly, by about 0.6 eV for each Yb atom beyond its usual error, and divalent YbCl₂ by 0.4, in our tests against measurement. It also puts Yb's filled 4f levels too high, which narrows the gap of a compound of divalent Yb or closes it."], "caution": "The crystal's structure or ground state is in some doubt; see the notes after the results.", "values": {"filled_shells": {"Yb 5d": {"electrons_per_atom": 2.0, "centre_eV": -3.89, "lower_mark_eV": -9.5, "upper_mark_eV": -1.0}, "Yb 4f": {"electrons_per_atom": 13.8, "centre_eV": -0.36, "lower_mark_eV": -0.4, "upper_mark_eV": -0.3}, "Cd 4d": {"electrons_per_atom": 9.9, "centre_eV": -9.75, "lower_mark_eV": -10.3, "upper_mark_eV": -9.3}, "Ge 4s": {"electrons_per_atom": 1.4, "centre_eV": -8.94, "lower_mark_eV": -10.7, "upper_mark_eV": -4.7}, "Ge 4p": {"electrons_per_atom": 3.4, "centre_eV": -2.78, "lower_mark_eV": -5.7, "upper_mark_eV": -1.3}}, "states_at_the_fermi_level_per_eV_per_atom": 0.15, "mean_states_per_eV_per_atom_in_ranges_from_the_fermi_level": {"−1.5 to 0 eV": 3.25, "−0.3 to 0 eV": null, "0 to 0.3 eV": 0.28, "0 to 1.5 eV": 0.48}, "shares_at_the_fermi_level_percent": {"Yb 4f": 52, "Yb 5d": 20, "Ge 4p": 13, "Ge 4s": 2, "Cd 4d": 1, "the rest": 13}, "states_at_the_fermi_level_per_eV_per_atom_of_its_element": {"Yb 5d": 0.093, "Yb 4f": 0.24, "Cd 4d": 0.003, "Ge 4s": 0.008, "Ge 4p": 0.058}}, "structure": {"cell": {"a": 7.264, "c": 4.382}, "sites": [["Yb", "3f", 0.4152, 0, 0], ["Cd", "3g", 0.7472, 0, 0.5], ["Ge", "1a", 0, 0, 0], ["Ge", "2d", "1/3", "2/3", 0.5]], "relaxed_in": "r²SCAN", "starting_structure": "a calculated one from the Materials Project"}, "ground_state": {"method": "r²SCAN", "program": "our DFT code", "energy_above_hull_meV_per_atom": 0, "magnetic_order": "none"}, "notes_on_the_results": {"notes": ["No mean is given from −0.3 to 0 eV, since so many states lie near the range's far end that the table's steps of 0.05 eV, with a slight error in the Fermi level, could change it by over a tenth.", "Within 1.5 eV of the Fermi level the density of states, per eV and atom and averaged over about 0.1 eV, is highest (20.74) at −0.35 eV. It stays above half of that from −0.47 to −0.28 eV. Within 1.5 eV of the Fermi level it is lowest (0.048) at −0.75 eV.", "The remaining notes are on the crystal's structure and ground state.", "Learned potentials relaxed some other structures of this formula and put them higher, and DFT didn't calculate them, so one may still be lower.", "The ground state's bands, in r²SCAN, touch or overlap only slightly, and that functional can close a real gap."]}, "run_times": {"this_property": ["Our DFT code, r²SCAN single point with density of states (9 atoms, 288 k-points, 1,815-point k-mesh for the density of states): 31 s on 16 vCPUs (AMD EPYC)."]}}